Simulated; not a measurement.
{"formula": "LiMn2(P2O7)2", "space_group": "P1", "property": "effective masses", "method": {"name": "r²SCAN+U without spin–orbit coupling or phonons, as the bare bands' conductivity masses, averaged over each edge's carriers at 300 K", "program": "The DFT code and BoltzTraP2 26.3.1"}, "notes": ["A carrier's mass is the harmonic mean over directions.", "The distance to the next band is the least at one k-point, among the states within 0.1 eV of the edge.", "A density-of-states mass is that of one band with both spins which would hold as many carriers.", "The moments are held in their order, which a real crystal may have lost at 300 K. Another order, even of nearly the same energy, can halve or double a heavy mass.", "Values are capped at 50 mₑ. A heavier mass is only rough, and the interpolation's noise can make it far too light.", "These masses can depend strongly on the U, and with the same U two codes differed by a quarter in one of our tests. Real carriers in such a crystal may hop as small polarons, which are left out.", "Coordinates of k are in the reciprocal axes of the conventional cell.", "The remaining notes are on the crystal's structure and ground state.", "In our tests on oxides, the gap in r²SCAN with a U missed measured ones by 0.5 eV on average, and was about as often too wide as too narrow.", "r²SCAN+U can choose the wrong magnetic order, or give one to a crystal that really has none."], "caution": "Some of these results are doubtful; see the notes after them.", "values": {"electron_mass_mₑ": 2.1, "electron_masses_by_direction_mₑ": {"along b": 0.77, "at 29° from the normal to the bc plane": 8.2, "at 6° from [10−1]": "over 50"}, "electron_density_of_states_mass_mₑ": 2.8, "effective_density_of_conduction_states_at_300_K_per_cm3": 1.2e+20, "conduction_bottom_at": "Γ", "distance_to_the_next_conduction_band_of_its_spin_eV": 0.44, "distance_to_the_conduction_bottom_of_the_other_spin_eV": 1.67, "hole_mass_mₑ": 4.3, "hole_masses_by_direction_mₑ": {"at 6° from [1−10]": 2.3, "at 20° from [110]": 4.0, "normal to the ab plane": "over 50"}, "hole_density_of_states_mass_mₑ": 3.4, "effective_density_of_valence_states_at_300_K_per_cm3": 1.6e+20, "valence_top_at": "zone-boundary point k = (−0.5, 0.5, 0.5)", "distance_to_the_next_valence_band_of_its_spin_eV": 0.6, "distance_to_the_valence_top_of_the_other_spin_eV": 0.79}, "structure": {"cell": {"a": 4.922, "b": 6.238, "c": 8.85, "alpha": 102.89, "beta": 101.19, "gamma": 103.38}, "sites": [["Li", "1a", 0.0208, 0.0052, 0.0056], ["Mn", "1a", 0.4567, 0.4245, 0.3364], ["Mn", "1a", 0.8782, 0.898, 0.5985], ["P", "1a", 0.0323, 0.4227, 0.5882], ["P", "1a", 0.288, 0.8865, 0.3326], ["P", "1a", 0.423, 0.837, 0.8219], ["P", "1a", 0.913, 0.467, 0.1061], ["O", "1a", 0.0807, 0.7422, 0.1599], ["O", "1a", 0.1608, 0.3509, 0.1468], ["O", "1a", 0.1211, 0.9118, 0.4561], ["O", "1a", 0.199, 0.3976, 0.4614], ["O", "1a", 0.1753, 0.9476, 0.8159], ["O", "1a", 0.2449, 0.5623, 0.7551], ["O", "1a", 0.4437, 0.1096, 0.3061], ["O", "1a", 0.5069, 0.7485, 0.3672], ["O", "1a", 0.6185, 0.8802, 0.982], ["O", "1a", 0.5709, 0.8765, 0.6903], ["O", "1a", 0.7359, 0.4412, 0.2268], ["O", "1a", 0.7751, 0.3875, 0.934], ["O", "1a", 0.8037, 0.5522, 0.5435], ["O", "1a", 0.8682, 0.1997, 0.6053]], "relaxed_in": "r²SCAN+U (U = 1.7 eV on Mn)", "starting_structure": "a calculated one from the Materials Project"}, "ground_state": {"method": "r²SCAN+U", "program": "dft", "energy_above_hull_meV_per_atom": 78, "magnetic_order": "ferromagnetic", "kind_of_order_is_decided_in_this_method": false}, "notes_on_the_results": {"notes": ["Electrons, whose edge lies at Γ: 0.77 mₑ along b, 8.22 at 29° from the normal to the bc plane and 56 at 6° from [10−1], with a harmonic mean of 2.10. Their density-of-states mass, that of one band with both spins which would hold as many carriers as all their valleys do, is 2.84 mₑ. At the edge's own wavevector, the next band of its spin lies 0.70 eV higher. Among the states within 0.1 eV of the edge, that vertical distance falls to about 0.44 eV. The other spin's edge lies about 1.67 eV higher.", "Holes, whose edge lies at the zone-boundary point k = (−0.5, 0.5, 0.5): 2.30 mₑ at 6° from [1−10], 3.97 at 20° from [110] and 230 normal to the ab plane, with a harmonic mean of 4.34. Their density-of-states mass, that of one band with both spins which would hold as many carriers as all their valleys do, is 3.43 mₑ. At the edge's own wavevector, the next band of its spin lies 0.75 eV lower. Among the states within 0.1 eV of the edge, that vertical distance falls to about 0.60 eV. The other spin's edge lies about 0.79 eV lower.", "The gap of these bands, 0.41 eV, is well under HSE06's, 1.45, but HSE06 can overstate the gaps of such compounds, so either may be the nearer.", "The real crystal may be a metal, without these band edges.", "The remaining notes are on the crystal's structure and ground state.", "The crystal's relaxation moved far from the starting structure.", "The magnetic order is undecided, since the lowest states are too close to rank with confidence.", "The gap depends on the order: in r²SCAN+U and on the same k-points, another state, with opposed spins and no net moment, has a gap that is 0.13 eV wider."], "on_the_method": {"known_error": "We have no test on magnets or on bands as narrow as its holes', whose masses depend strongly on the functional and the U, and whose real carriers often hop as small polarons."}}, "run_times": {"this_property": ["r²SCAN+U single point with band energies, 5 runs (21 atoms, 192 k-points, spin-polarised): from 44 s (bands at 320 k-points) to 2.5 min (bands at 296 k-points) on 16 vCPUs, summing to 9.3 min.", "BoltzTraP2, band interpolation and Boltzmann transport (21 atoms, 2 bands, 632 irreducible k-points): 6 s on 4 vCPUs (Intel Xeon).", "Together these used 2.5 vCPU-hours."]}}